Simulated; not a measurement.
{"formula": "Ca2ZnN", "space_group": "Cmcm", "property": "plasma frequency and Fermi velocity", "method": {"name": "r²SCAN", "program": "The DFT code and BoltzTraP2 26.3.1", "known_error": "In our tests on 28 metals, its plasma frequencies missed the measured ones by 13% in the median and were mostly too high, most of all in the magnets Fe and FeSn, at 1.7 and 2.6 times the measured."}, "notes": ["BoltzTraP2 interpolated the bands from 10901 irreducible k-points. The sums over the Fermi surface are at 300 K, without spin–orbit coupling. The plasma frequency is Drude's, unscreened. All electrons are taken to have one mean free path λ, which isn't calculated. Correlations that make electrons heavier are left out."], "values": {"plasma_frequency_eV": 3.21, "rms_fermi_velocity_1e5_m_per_s": 4.88, "resistivity_times_mean_free_path_1e-16_ohm_m2": 26.4, "lowest_plasma_frequency_eV": 0.58, "highest_plasma_frequency_eV": 4.26, "resistivity_times_mean_free_path_along_best_axis_1e-16_ohm_m2": 17.8, "resistivity_times_mean_free_path_along_worst_axis_1e-16_ohm_m2": 430}, "structure": {"cell": {"a": 3.532, "b": 19.088, "c": 4.829}, "sites": [["Ca", "4c", 0, 0.1117, 0.25], ["Ca", "4c", 0, 0.2822, 0.25], ["Zn", "4c", 0, 0.4728, 0.25], ["N", "4c", 0, 0.6951, 0.25]], "relaxed_in": "r²SCAN", "starting_structure": "a calculated one, made by putting other elements into a structure from the Materials Project or the Crystallography Open Database and relaxing it with the learned potential PET-OMat"}, "ground_state": {"method": "r²SCAN", "program": "dft", "energy_above_hull_meV_per_atom": 62, "magnetic_order": "none"}, "notes_on_the_results": {"notes": ["The plasma frequency is 4.26 eV along a, 3.51 along c and 0.58 along b, with a root mean square of 3.21. On their own k-mesh, these sums have 0.34 states per eV and atom at the Fermi level.", "The resistivity times λ is 17.8 × 10⁻¹⁶ Ω m² along a, 18.1 along c and 430 along b, with a harmonic mean of 26.4."]}, "run_times": {"this_property": ["r²SCAN single point with band energies, 8 runs (8 atoms, 336 k-points): from 13 s (bands at 96 k-points) to 47 s (bands at 320 k-points) on 4 vCPUs, summing to 3.2 min.", "r²SCAN single point with band energies, 6 runs (8 atoms, 336 k-points): from 15 s (bands at 2,100 k-points) to 29 s (bands at 2,725 k-points) on 16 vCPUs (AMD EPYC), summing to 2.3 min.", "r²SCAN single point with band energies (8 atoms, 336 k-points, bands at 2,100 k-points): 3 s on one H100 GPU.", "BoltzTraP2, band interpolation and Boltzmann transport, 4 runs (8 atoms): from 3 s (2 bands, 96 irreducible k-points) to 12 s (3 bands, 1,488 irreducible k-points) on 4 vCPUs (AMD EPYC), summing to 25 s.", "BoltzTraP2, band interpolation and Boltzmann transport, 2 runs (8 atoms, 3 bands): 49 s (4,200 irreducible k-points) and 6.0 min (10,901 irreducible k-points) on 32 vCPUs (Intel Xeon).", "Together these used 4.5 vCPU-hours and 3 s of an H100."]}}